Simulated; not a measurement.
{"formula": "FeIr2", "space_group": "Cmcm", "property": "surface energy and work function", "of": {"face": "(0 0 1)", "termination": "FeIr2, with FeIr2 at 2.18 Å beneath it as cut"}, "method": {"name": "r²SCAN on a slab", "program": "dft", "known_error": "In our r²SCAN tests on four faces of Fe and Ni, work functions were 0.25 to 1.0 eV too low, and Fe's mean surface energy matched measurement; other magnets' are untested."}, "notes": ["The slab was started in the crystal's magnetic order, and no other was tried at the face.", "The surface stress is rough: in our test on one face of a metal, it went from 0.8 to 1.9 N/m with the mesh and the thickness.", "The moments are sizes, for each element's outermost atoms, however deep those lie. Each is within a sphere whose radius is about 0.4 of its atom's shortest bond, so a change in that bond at the face changes the value by that alone.", "The cut breaks 31.9 Fe–Ir (2.63 to 2.70 Å) and 16.0 Ir–Ir (2.64 to 2.65 Å) bonds per nm², for the two new faces together.", "The slab is bare and stoichiometric. A learned potential (PET-OMat) chose its cut and starting positions, from which r²SCAN relaxed it. A reconstruction may have been missed, and no other thickness was tried.", "The values leave out spin–orbit coupling.", "The remaining notes are on the crystal's structure and ground state.", "r²SCAN puts the magnetic metals Cr, Fe and Co too low in energy beside many of their compounds, so one that has been made can seem unstable, most of all where that element is among its competing phases.", "A non-collinear magnetic order, of which none was calculated, may be lower.", "r²SCAN can give a metal moments that are too large, or that the real one lacks, and can choose the wrong order."], "caution": "The crystal's structure or ground state is in some doubt; see the notes after the results.", "values": {"surface_energy_J_per_m2": 2.13, "work_function_eV": 5.27, "tensile_surface_stress_averaged_over_directions_N_per_m": 3.4, "outer_atoms_move_out_from_slab_middle_A": {"Ir": {"least": -0.11, "greatest": 0.01}, "Fe": -0.08}, "moment_within_spheres_of_topmost_atoms_μB": {"Fe": 3.28}, "their_moment_within_spheres_in_the_crystal_μB": {"Fe": 3.04}}, "structure": {"cell": {"a": 2.724, "b": 13.809, "c": 4.331}, "sites": [["Fe", "4c", 0, 0.1082, 0.25], ["Ir", "4c", 0, 0.4422, 0.25], ["Ir", "4c", 0, 0.7738, 0.25]], "relaxed_in": "r²SCAN", "starting_structure": "a calculated one from the Alexandria database", "slab": {"atoms": 36, "thickness_A": 13.0, "surface_cell": {"a": 2.72, "b": 13.81, "gamma": 90.0}}}, "ground_state": {"method": "r²SCAN", "program": "dft", "energy_above_hull_meV_per_atom": 96, "magnetic_order": "antiferromagnetic"}, "notes_on_the_results": {"notes": ["Another cut of this face gives 2.12 J/m².", "The remaining notes are on the crystal's structure and ground state.", "Another structure of this formula, one from Alexandria in space group C2/m, lies 46 meV per atom below the crystal.", "In its magnetic order, a distortion strains the crystal by up to 0.2% and shifts atoms by up to 0.02 Å, which is averaged out in the structure that is given."]}, "run_times": {"this_property": ["The learned potential PET-OMat, first guess at the structure, which DFT may not use (12 atoms): 13 s on 4 vCPUs (AMD EPYC).", "The learned potential PET-OMat, screening and relaxations of candidate slabs, 3 runs (at most 96 atoms): from 37 s (1 face) to 2.0 min (13 faces) on 16 vCPUs, summing to 3.4 min.", "r²SCAN relaxation in a fixed cell, 4 runs (spin-polarised, cell with vacuum): from 40 s (36 atoms, 42 k-points, 5 steps) to 5.8 min (24 atoms, 70 k-points, 5 steps) on 16 vCPUs, summing to 8.9 min.", "r²SCAN single point, 7 runs (spin-polarised): from 46 s (24 atoms, 140 k-points, cell with vacuum) to 2.8 min (12 atoms, 1,400 k-points) on 16 vCPUs, summing to 13 min.", "Together these used 6.8 vCPU-hours.", "These runs were for 4 cuts of its faces together."]}}